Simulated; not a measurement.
{"material": "amorphous Y₀.₈Si₀.₂O₁.₁₆N₀.₂₉ on 4H-SiC", "family": "amorphous insulators on GaN and silicon carbide", "design": {"channel": "4H-SiC", "host": "Y", "guest": "Si", "share": 0.2, "nitrogen": 0.2}, "what": "band alignment of amorphous Y₀.₈Si₀.₂O₁.₁₆N₀.₂₉ on 4H-SiC(0001)", "method": "The line-up is the mean of 10 stacks in r²SCAN, and the insulator's edges are the median of 6 vibrating cells in dielectric-dependent PBE0. All were quenched with the learned potential PET-MAD. The channel's edges are HSE06's, with spin–orbit coupling. The code is our DFT code, but for the channel's lattice and spin–orbit shift and the permittivity, which are VASP's. The interfaces are abrupt, with no interlayer. A stack has a gap if r²SCAN gives it over 0.3 eV at its one k-point. The others are averaged in, and the barriers are unsound if they are the majority. The optical permittivity is from r²SCAN in VASP.", "check_against_measurements": {"summary": "Barriers for holes were compared with 18 photoemission values from three groups, mostly of simple oxides on GaN. A change of insulator within one group's values was 0.63 eV off, against 1.03 eV for predicting no change, but among the metal oxides alone it was hardly better than predicting no change. Barriers for electrons failed the same check (1.6 eV off, no better than no change), and oxynitrides, the interface's own dipole and the other properties are unchecked.", "properties": {"barrier for holes": {"bar": "missed, with an error in a change of 0.63 eV, where 0.5 was allowed and predicting no change gives 1.03", "least_change_taken_as_resolved": "0.65 eV"}}, "failed": {"barrier for electrons": "an error in a change of 1.63 eV, against a bar of 0.50 and 1.60 for predicting no change"}}, "known_limit": "Against 12 measured cases on GaN and SiC, ten of this method's conduction edges were within about 0.8 eV, as often high as low. MgO's was about 3 eV too low, and that of an oxide of Al and Ti 1.5 eV too high. So a change in the barrier for electrons between insulators was no better than predicting none.", "caveats": ["By our own rule, a cell is partly crystallised if its cations' strongest Bragg peak is over half a perfect crystal's. Glassy ones have 0.15 to 0.4 of it, and some lie between.", "The hybrid's gaps of these glasses can miss those of real films by about 2 eV either way. Silica's is 9.9 eV against a measured 8.9 (Afanas'ev and Stesmans, 2000), and MgO's barriers on GaN are 2.3 eV for holes and 0.1 for electrons, against a measured 1.2 and 2.8 (Supardan and colleagues, 2019)."], "percent_of_stacks_with_a_gap": 100.0, "channel_gap_ev": 3.137, "values": {"electron_barrier_ev": 0.496, "hole_barrier_ev": 0.933, "insulator_gap_ev": 4.566, "density_g_cm3": 4.626, "optical_permittivity": 3.955}, "standard_errors_of_sampling": {"electron_barrier_ev": 0.189, "hole_barrier_ev": 0.167, "insulator_gap_ev": 0.142, "density_g_cm3": 0.034, "optical_permittivity": 0.02}, "partly_crystallised_but_counted_with_the_rest": {"stacks": "0 of 10", "cells_of_the_glass": "0 of 6"}, "definitions": "The barrier for holes is the channel's valence edge less the insulator's, and that for electrons is the insulator's conduction edge less the channel's. By our own rule, the glass's valence edge passes over one filled level for every 20 anions, which in oxides usually puts it 0.2 to 0.7 eV under the highest, and with nitrogen can put it further. Its conduction edge passes over up to as many empty levels that are spread over fewer than ten atoms.", "run_times": ["r²SCAN and HSE06 on the channel's crystal in our DFT code (8 atoms): 8 s on 16 vCPUs (Intel Xeon).", "melt, quench and vibrations of the glass with PET-MAD, 6 runs (103 atoms): 1,807 to 1,967 s each on 4 vCPUs (AMD EPYC).", "r²SCAN relaxation of the glass in our DFT code, 6 runs (103 atoms): 127 to 944 s each on 16 vCPUs (AMD EPYC).", "levels of the glass in our DFT code, once with HSE06 and twice with dielectric-dependent PBE0, 6 runs (103 atoms): 191 to 535 s each on 16 vCPUs (AMD EPYC, Intel Xeon).", "melt and quench of the insulator on the channel with PET-MAD, 10 runs (277 atoms): 583 to 3,719 s each on 16 vCPUs (AMD EPYC, Intel Xeon).", "r²SCAN relaxation of the stack in our DFT code, 10 runs (373 atoms): 190 to 739 s each on 16 vCPUs (AMD EPYC, Intel Xeon)."]}